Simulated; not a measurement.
{"formula": "SrCu2SiSe4", "space_group": "I222", "property": "Seebeck coefficient against doping and temperature", "of": {"carriers": "holes"}, "method": {"name": "Boltzmann equation at a constant relaxation time, on r²SCAN's bands with spin–orbit coupling", "program": "The DFT code and BoltzTraP2 26.3.1", "known_error": "In our tests on 18 doped crystals with gaps under 1 eV in r²SCAN, it missed 76 measured coefficients by 24 μV/K in the median, and nine in ten by under 100."}, "notes": ["BoltzTraP2 interpolated the bands from 108 k-points that symmetry leaves distinct, and misses further points near the edges by about 1 meV.", "The undoped values hang on the gap, and the coefficient above all on the assumption that electrons and holes have the same relaxation time. At 300 and 600 K they hold only for a perfect crystal, since a real one's defects can outnumber so few carriers. At 300 K the coefficient can be tens of μV/K off, since the sums count no state over 18 kT from the Fermi level.", "Each mass is that of one parabolic band with as many holes and the same conductivity or Seebeck coefficient. Those are of the holes alone, and count the undoped crystal's own among them.", "The values without an axis are for grains of all orientations side by side.", "While one sign of carrier conducts, the coefficient depends on how the relaxation time changes with energy, and not on its length. The second set of values has scattering in proportion to the density of states, which in doped crystals missed measurements by more, nearly always falling short, and sometimes had the wrong sign.", "The highest power factor is sought among the dopings of 10¹⁷ to 10²¹ per cm³ that give the coefficient the carriers' own sign, and leave the Fermi level within 0.5 eV of the gap.", "Doping only moves the Fermi level in the static crystal's bands, which is crude at 10²¹ per cm³. Phonon drag and polarons are left out, and whether the crystal can be so doped or so heated isn't calculated.", "The remaining notes are on the crystal's structure and ground state.", "r²SCAN puts Cu's and Ag's filled d levels too high, so such a compound's gap is typically 0.6 to 1.1 eV too narrow, and can close."], "caution": "Some of these results are doubtful; see the notes after them.", "structure": {"cell": {"a": 6.501, "b": 7.235, "c": 8.02}, "sites": [["Sr", "2a", 0, 0, 0], ["Cu", "4j", 0, 0.5, 0.1636], ["Si", "2c", 0, 0, 0.5], ["Se", "8k", 0.2045, 0.1816, 0.6646]], "relaxed_in": "r²SCAN", "starting_structure": "a calculated one, made by putting other elements into a structure from the Materials Project or the Crystallography Open Database and relaxing it with the learned potential PET-OMat"}, "values": {"net_doping_per_cm3": [1e+18, 1e+19, 1e+20, 1e+21], "seebeck_coefficient_microvolt_per_K": {"300 K": [389, 200, 64, null], "600 K": [480, 288, 119, null], "900 K": [287, 338, 162, null]}, "seebeck_coefficient_with_scattering_by_density_of_states_microvolt_per_K": {"300 K": [335, 152, 34, null], "600 K": [422, 232, 71, null], "900 K": [210, 276, 104, null]}, "seebeck_coefficient_by_axis_microvolt_per_K": {"a": {"300 K": [392, 204, 68, null], "600 K": [486, 294, 126, null], "900 K": [218, 346, 172, null]}, "b": {"300 K": [389, 200, 64, null], "600 K": [480, 287, 118, null], "900 K": [381, 338, 159, null]}, "c": {"300 K": [386, 197, 62, null], "600 K": [475, 283, 116, null], "900 K": [210, 332, 159, null]}}, "conductivity_over_relaxation_time_1e18_per_ohm_m_s": {"300 K": [0.064, 0.62, 5.5, null], "600 K": [0.058, 0.58, 5.2, null], "900 K": [0.085, 0.53, 4.9, null]}, "conductivity_over_relaxation_time_by_axis_1e18_per_ohm_m_s": {"a": {"300 K": [0.041, 0.41, 3.8, null], "600 K": [0.04, 0.39, 3.7, null], "900 K": [0.065, 0.38, 3.6, null]}, "b": {"300 K": [0.093, 0.91, 8.0, null], "600 K": [0.085, 0.84, 7.6, null], "900 K": [0.11, 0.77, 7.0, null]}, "c": {"300 K": [0.056, 0.55, 4.6, null], "600 K": [0.05, 0.49, 4.3, null], "900 K": [0.078, 0.45, 4.0, null]}}, "undoped_seebeck_coefficient_microvolt_per_K": {"300 K": -60, "600 K": -40, "900 K": -36}, "undoped_seebeck_coefficient_with_scattering_by_density_of_states_microvolt_per_K": {"300 K": -166, "600 K": -112, "900 K": -88}, "undoped_seebeck_coefficient_by_axis_microvolt_per_K": {"a": {"300 K": -327, "600 K": -181, "900 K": -138}, "b": {"300 K": 357, "600 K": 199, "900 K": 142}, "c": {"300 K": -275, "600 K": -174, "900 K": -137}}, "undoped_conductivity_over_relaxation_time_1e18_per_ohm_m_s": {"300 K": 2.8e-06, "600 K": 0.0046, "900 K": 0.068}, "undoped_conductivity_over_relaxation_time_by_axis_1e18_per_ohm_m_s": {"a": {"300 K": 2.3e-06, "600 K": 0.0039, "900 K": 0.059}, "b": {"300 K": 3.1e-06, "600 K": 0.005, "900 K": 0.074}, "c": {"300 K": 3e-06, "600 K": 0.0049, "900 K": 0.071}}, "undoped_carriers_of_each_sign_per_cm3": {"300 K": 22000000000000.0, "600 K": 3.7e+16, "900 K": 5.9e+17}, "fermi_level_below_the_valence_band_top_eV": {"300 K": [-0.05, 0.02, 0.16, null], "600 K": [-0.16, -0.04, 0.14, null], "900 K": [-0.28, -0.11, 0.11, null]}, "conductivity_mass_in_electron_masses": {"300 K": [0.44, 0.45, 0.51, null], "600 K": [0.48, 0.49, 0.54, null], "900 K": [0.53, 0.53, 0.58, null]}, "seebeck_mass_in_electron_masses": {"300 K": [0.44, 0.45, 0.47, null], "600 K": [0.46, 0.46, 0.48, null], "900 K": [0.48, 0.48, 0.49, null]}, "highest_power_factor_over_relaxation_time_1e10_W_per_m_K2_s": {"300 K": 2.8, "600 K": 7.5, "900 K": 13}, "doping_at_that_power_factor_per_cm3": {"300 K": 3e+19, "600 K": 7e+19, "900 K": 1e+20}, "seebeck_coefficient_at_that_power_factor_microvolt_per_K": {"300 K": 135, "600 K": 140, "900 K": 144}, "gap_of_these_bands_eV": 0.66}, "ground_state": {"method": "r²SCAN", "program": "dft", "energy_above_hull_meV_per_atom": 45, "magnetic_order": "none"}, "notes_on_the_results": {"notes": ["The undoped crystal's own electrons and holes change the coefficient by 10 μV/K or more up to 10¹⁸ per cm³ at 900 K, and the second set's often at heavier doping and lower temperature too. Those values hang on the gap, and on giving electrons and holes the same relaxation time. r²SCAN usually makes a gap too narrow. HSE06 gives these bands a gap of 1.31 eV.", "The bands have a gap of 0.66 eV, against a gap of 0.65 eV without spin–orbit coupling.", "Within 0.3 eV of their top, the valence bands have maxima at the zone-boundary point k = (0, 0, 1) (one valley). Here k is in the reciprocal axes of the conventional cell. Valleys with a barrier of under 15 meV between them count as one.", "A null Seebeck coefficient at one doping is where the Fermi level would lie over 0.5 eV beyond the gap, which wasn't calculated.", "The remaining notes are on the crystal's structure and ground state.", "Another structure of this formula, one from our own calculations in space group Ama2, lies 42 meV per atom below the crystal."]}, "run_times": {"this_property": ["r²SCAN+SOC single point with band energies, 3 runs (8 atoms, 96 k-points): from 12 s (bands at 31 k-points) to 20 s (bands at 46 k-points) on 16 vCPUs (AMD EPYC), summing to 47 s.", "BoltzTraP2, band interpolation and Boltzmann transport (8 atoms, 6 bands, 108 irreducible k-points): 6 s on 4 vCPUs (AMD EPYC).", "BoltzTraP2, band interpolation and search for valleys (8 atoms, 6 bands, 108 irreducible k-points): 4 s on 4 vCPUs (AMD EPYC).", "Together these used 13 vCPU-minutes."]}}